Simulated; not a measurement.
{"formula": "CaPd6In6", "space_group": "Immm", "property": "plasma frequency and Fermi velocity", "method": {"name": "r²SCAN", "program": "The DFT code and BoltzTraP2 26.3.1", "known_error": "In our tests on 28 metals, its plasma frequencies missed the measured ones by 13% in the median and were mostly too high, most of all in the magnets Fe and FeSn, at 1.7 and 2.6 times the measured."}, "notes": ["BoltzTraP2 interpolated the bands from 16979 irreducible k-points. The sums over the Fermi surface are at 300 K, without spin–orbit coupling. The plasma frequency is Drude's, unscreened. All electrons are taken to have one mean free path λ, which isn't calculated. Correlations that make electrons heavier are left out."], "structure": {"cell": {"a": 5.63, "b": 9.072, "c": 9.733}, "sites": [["Ca", "2a", 0, 0, 0], ["Pd", "4h", 0, 0.2596, 0.5], ["Pd", "8k", 0.25, 0.25, 0.25], ["In", "4g", 0, 0.3375, 0], ["In", "4i", 0, 0, 0.3407], ["In", "4j", 0.5, 0, 0.1767]], "relaxed_in": "r²SCAN", "starting_structure": "a calculated one from the Alexandria database"}, "values": {"plasma_frequency_eV": 4.47, "rms_fermi_velocity_1e5_m_per_s": 4.97, "resistivity_times_mean_free_path_1e-16_ohm_m2": 14.3, "lowest_plasma_frequency_eV": 3.47, "highest_plasma_frequency_eV": 5.85, "resistivity_times_mean_free_path_along_best_axis_1e-16_ohm_m2": 9.62, "resistivity_times_mean_free_path_along_worst_axis_1e-16_ohm_m2": 19.7}, "ground_state": {"method": "r²SCAN", "program": "dft", "energy_above_hull_meV_per_atom": 40, "magnetic_order": "none"}, "notes_on_the_results": {"notes": ["The plasma frequency is 5.85 eV along b, 3.69 along a and 3.47 along c, with a root mean square of 4.47. On their own k-mesh, these sums have 0.59 states per eV and atom at the Fermi level.", "The resistivity times λ is 9.62 × 10⁻¹⁶ Ω m² along b, 18.1 along a and 19.7 along c, with a harmonic mean of 14.3."]}, "run_times": {"this_property": ["r²SCAN single point with band energies, 37 runs (13 atoms, 180 k-points): from 9 s (bands at 59 k-points) to 55 s (bands at 1,012 k-points) on 16 vCPUs (AMD EPYC), summing to 25 min.", "BoltzTraP2, band interpolation and Boltzmann transport, 5 runs (13 atoms, 6 bands): from 4 s (59 irreducible k-points) to 58 s (2,702 irreducible k-points) on 4 vCPUs (AMD EPYC), summing to 87 s.", "BoltzTraP2, band interpolation and Boltzmann transport, 2 runs (13 atoms, 6 bands): 4.1 min (8,092 irreducible k-points) and 18 min (16,979 irreducible k-points) on 32 vCPUs (AMD EPYC).", "Together these used 18 vCPU-hours."]}}